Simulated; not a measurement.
{"formula": "ReO3", "space_group": "Pm-3m", "property": "optical response and colour of a metal", "method": {"name": "r²SCAN", "program": "dft", "known_error": "In our tests on 21 metals, its reflectance near 633 nm missed the measured one by 4 percentage points in the median, but by 19 to 28 in copper, TiN and AuAl₂, and in an earlier test by 38 in VN."}, "notes": ["The spectrum is that of independent particles, without local fields or spin–orbit coupling. The free electrons' damping isn't calculated, but taken as 0.1 eV. The transitions between bands are smeared by 0.1 eV, and their lifetimes, which would smooth peaks and dips, are left out.", "A reflectance is a flat surface's at normal incidence, and the colour is that of its mirror reflection in daylight. They and ε are means over polarisations. The film is free-standing and has that mean ε, and the sunlight is AM1.5G. The sphere is far smaller than the wavelength, and a value for a range is a mean over photon energy. The dip is the lowest clear local minimum from 390 to 750 nm, and its place is only rough.", "The lowest plasmon is taken as the first energy at which ε₁ rises through zero with an ε₂ under 2, or under 5 if that zero is sharp. The strongest peak of energy loss can lie far higher."], "values": {"unscreened_plasma_energy_of_free_electrons_eV": 5.88, "lowest_plasmon_eV": 2.32, "interband_onset_eV": null, "width_of_clear_window_above_plasmon_eV": 0.68, "reflectance_percent": {"450 nm": 9, "550 nm": 58, "633 nm": 88, "650 nm": 89}, "permittivity_at_633_nm": {"ε1": -3.3, "ε2": 0.52}, "dip_in_reflectance": {"wavelength_nm": 500, "reflectance_percent": 0}, "interband_ε2": {"0.5 eV": 5.2, "0.75 eV": 1.4, "1 eV": 0.54, "1.25 eV": 0.26, "1.5 eV": 0.14, "2 eV": 0.06, "3 eV": 1.0, "5 eV": 4.8}, "plasmonic_quality_−ε1/ε2_at_633_nm": 6.4, "colour_CIELAB": {"L*": 77, "a*": 31, "b*": 71, "C*": 78}, "sunlight_absorbed_by_an_opaque_piece_percent": 29, "daylight_through_a_10_nm_film_percent": 95, "absorption_of_a_small_sphere_in_water_um2_per_um3": {"400 to 700 nm": 40, "700 to 1350 nm": 4.3}, "mean_interband_ε2_from_800_to_2500_nm": 1.0}, "structure": {"cell": {"a": 3.746}, "sites": [["Re", "1a", 0, 0, 0], ["O", "3d", 0.5, 0, 0]], "relaxed_in": "r²SCAN", "starting_structure": "a calculated one from the Materials Project"}, "measured": ["The measured plasma energy is 5.5 eV, by Drude analysis of optical data, on a bulk sample (assessed by Ghosh et al., Journal of the American Chemical Society, 2019)."], "ground_state": {"method": "r²SCAN", "program": "dft", "energy_above_hull_meV_per_atom": 0, "magnetic_order": "none"}, "notes_on_the_results": {"notes": ["With the transitions between bands, the lowest plasmon lies at 2.32 eV, where the mean ε₁ rises through zero and ε₂, with the free electrons' part, is 0.30.", "Up to 8 eV, the mean ε₂ of the transitions between bands has a local peak of 11 at 4.7 eV. It is already over 1 at 0.3 eV, the lowest energy that is looked at, so no onset is given. But it falls under 1 higher up. Counting only energies below 5 eV, it stays there longest from 0.83 eV, and that stretch ends at 3.00 eV. It stays under 1 from the plasmon up to 3.00 eV, which is a clear window of 0.68 eV.", "Between 0.5 and 5 eV, a small sphere of it in water absorbs with its most prominent peak at 1.94 eV, where its cross-section for each volume is 389 μm² per μm³ and ε is −3.5 + 0.54i. The sphere's plasmon needs ε₁ near −3.5 and a small ε₂.", "The remaining notes are on the crystal's structure and ground state.", "The crystal's relaxation began in space group Im-3 with 16 atoms in the primitive cell, and ended within 0.03 Å of the higher symmetry of space group Pm-3m."]}, "run_times": {"this_property": ["r²SCAN single point with independent-particle optics (4 atoms, 1,024 k-points, 23 empty bands): 47 s on 4 vCPUs (AMD EPYC)."]}}